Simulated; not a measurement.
{"formula": "C4H14N2O10Te2V2", "space_group": "P-1", "property": "magnetic ground state among collinear orders", "method": {"name": "r²SCAN+U+rVV10 (U = 1 eV on V)", "program": "dft", "known_error": "On oxides and halides with a U in our tests, it told rightly whether a magnet has a net moment or is an antiferromagnet in 158 of 184, missed measured ordered moments by 0.3 μB on average, and gave an order to 10 of 11 that really have none. Its competing phases and elements may have used one too. Put on one zero, their energies agreed within 0.13 meV per atom in nine of ten, but about one magnetic run in fifty ended in another state."}, "notes": ["The values leave out spin–orbit coupling.", "In our tests on oxides, the gap in r²SCAN with a U missed measured ones by 0.5 eV on average, and was about as often too wide as too narrow."], "values": {"magnetic_order": "none", "kind_of_order_is_decided_in_this_method": true, "net_moment_μB_per_formula_unit": 0.0}, "structure": {"cell": {"a": 5.602, "b": 6.364, "c": 9.428, "alpha": 84.09, "beta": 84.74, "gamma": 80.18}, "sites": [["N", "2i", 0.2008, 0.1706, 0.1644], ["H", "2i", 0.1192, 0.1401, 0.0764], ["H", "2i", 0.0819, 0.286, 0.2183], ["H", "2i", 0.2311, 0.0328, 0.2316], ["H", "2i", 0.2372, 0.4906, 0.9735], ["H", "2i", 0.3305, 0.5858, 0.1255], ["H", "2i", 0.4601, 0.7614, 0.7945], ["H", "2i", 0.4691, 0.8628, 0.9601], ["V", "2i", 0.1738, 0.2556, 0.7139], ["C", "2i", 0.3861, 0.4736, 0.0435], ["C", "2i", 0.4323, 0.2479, 0.114], ["O", "2i", 0.0319, 0.8283, 0.3905], ["O", "2i", 0.1218, 0.1526, 0.877], ["O", "2i", 0.1414, 0.5246, 0.7102], ["O", "2i", 0.3433, 0.4543, 0.4263], ["O", "2i", 0.4845, 0.1515, 0.6556], ["Te", "2i", 0.3226, 0.7194, 0.5063]], "relaxed_in": "r²SCAN+U+rVV10 (U = 1 eV on V)", "starting_structure": "a measured one from the Crystallography Open Database"}, "ground_state": {"method": "r²SCAN+U+rVV10", "program": "dft", "energy_above_hull_meV_per_atom": 170}, "notes_on_the_results": {"notes": ["No moments survive from a start with parallel spins."]}}